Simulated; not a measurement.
{"series": "Ir(C2H4)2(acac)* → Ir(C2H4)2* + acac* (acac is acetylacetonate, C5H7O2), on the clean faces of conductors", "what_changes": "the face", "about": "These values are gathered from the members' own records, and the series may have further members that aren't given here. A pair of members is compared in the methods that have both. The methods disagree on it if two put it in opposite orders, each by more than any stated margin, and it's otherwise too close to tell if one is within that margin. Signs are counted likewise. A percentage is null where the mean size is within the margin. Agreement between methods doesn't show that they're right.", "quantities": [{"quantity": "the reaction's energy, in eV", "methods_and_checks": ["Plane-wave PAW DFT. rev-vdW-DF2 made the structures and vibrations, from starts that learned potentials proposed, and r²SCAN+rVV10, optB88-vdW and RPBE are single points on those structures. optB88-vdW is close kin to rev-vdW-DF2, so their agreement shows little, and RPBE has no dispersion, so it binds large fragments too weakly. A star marks what is adsorbed. Each fragment is alone in its cell on a clean face, where a film that grows is crowded and rough. Energies are electronic, with no zero-point energy unless they say so. Against 9 binding energies of H, O and small molecules on Ru, Rh and Ir, derived from measurements, the mean absolute error was 0.33 eV (29% of the mean size) in rev-vdW-DF2, 0.49 (43%) in r²SCAN+rVV10, 0.33 (29%) in optB88-vdW and 0.29 (25%) in RPBE. In rev-vdW-DF2, all of them were too strong. RPBE's error is mostly that of NH₃ and two alkanes, which it binds too weakly or not at all. In rev-vdW-DF2, 7 differences between them of over 0.2 eV (0.61 on average) were 25% off, and 100% had the right sign. So rev-vdW-DF2 missed our pass mark (0.2 eV and 25%, with differences under 50% off and 85% right in sign). Trends between faces are barely tested. No measured case had a halogen, a precursor or a large ligand, or was on Mo or a compound. In all 26 whole reactions that were checked against tabulated enthalpies (of metal halides, carbonyls and RuO₄), all four methods put the way from the gaseous precursor to the film too far uphill, by a mean 1.6 to 1.9 eV a molecule (47% to 57% of the mean size). Their spread doesn't show this error, and how it's shared among the steps is unknown."], "members": [{"member": "Ir(100)", "note": "Ir(C2H4)2* is 0.21 eV higher in rev-vdW-DF2 in the lowest pose found with no bond past the usual limit.", "rev-vdW-DF2": -1.17, "r²SCAN+rVV10": -1.24, "optB88-vdW": -1.1, "RPBE": -1.34}, {"member": "Ir(111)", "rev-vdW-DF2": -0.51, "r²SCAN+rVV10": -0.61, "optB88-vdW": -0.42, "RPBE": -0.75}, {"member": "Ir(211)", "rev-vdW-DF2": -2.22, "r²SCAN+rVV10": -2.28, "optB88-vdW": -2.11, "RPBE": -2.51}], "agreement": {"margin": 0.05, "all methods but RPBE": {"on_each_member's_sign": {"agree": 3, "disagree": 0}, "on_each_pair's_order": {"agree": 3, "disagree": 0}}, "all methods": {"on_each_member's_sign": {"agree": 3, "disagree": 0}, "on_each_pair's_order": {"agree": 3, "disagree": 0}}, "r²SCAN+rVV10 against rev-vdW-DF2": {"on_each_member's_sign": {"agree": 3, "disagree": 0}, "on_each_pair's_order": {"agree": 3, "disagree": 0}, "mean_difference": -0.0767, "mean_absolute_difference_as_percent_of_the_mean_size": 5.9, "mean_absolute_difference_in_changes_between_members_as_percent_of_their_mean_size": 2.3}, "optB88-vdW against rev-vdW-DF2": {"on_each_member's_sign": {"agree": 3, "disagree": 0}, "on_each_pair's_order": {"agree": 3, "disagree": 0}, "mean_difference": 0.09, "mean_absolute_difference_as_percent_of_the_mean_size": 6.9, "mean_absolute_difference_in_changes_between_members_as_percent_of_their_mean_size": 2.3}, "RPBE against rev-vdW-DF2": {"on_each_member's_sign": {"agree": 3, "disagree": 0}, "on_each_pair's_order": {"agree": 3, "disagree": 0}, "mean_difference": -0.233, "mean_absolute_difference_as_percent_of_the_mean_size": 17.9, "mean_absolute_difference_in_changes_between_members_as_percent_of_their_mean_size": 7.0}}}, {"quantity": "the barrier, as the rise from the reactants to the highest of them, the top and the products, in eV", "methods_and_checks": ["Plane-wave PAW DFT. rev-vdW-DF2 made the structures and vibrations, from starts that learned potentials proposed, and r²SCAN+rVV10, optB88-vdW and RPBE are single points on those structures. optB88-vdW is close kin to rev-vdW-DF2, so their agreement shows little, and RPBE has no dispersion, so it binds large fragments too weakly. A star marks what is adsorbed. Each fragment is alone in its cell on a clean face, where a film that grows is crowded and rough. Energies are electronic, with no zero-point energy unless they say so. Against 15 barriers of small molecules on Ru, Rh, Ir and NiAl, derived from measurements (three are those of functionals that match molecular beams, one of them RPBE), the mean absolute error was 0.41 eV (46% of the mean size) in rev-vdW-DF2, 0.50 (55%) in r²SCAN+rVV10, 0.35 (39%) in optB88-vdW and 0.16 (18%) in RPBE. On average rev-vdW-DF2 put the 7 from the gas 0.56 eV (77%) too low, the 5 splittings on the surface 0.29 eV (31%) too low and the 3 recombinations 0.28 eV (22%) too high. In rev-vdW-DF2, 29 differences between them of over 0.2 eV (0.87 on average) were 58% off, and 86% had the right sign. So rev-vdW-DF2 missed our pass mark (0.2 eV and 25%, with differences under 50% off and 85% right in sign). RPBE met it. Trends between faces are barely tested. No measured case had a halogen, a precursor or a large ligand, or was on Mo or a silicide. In all 26 whole reactions that were checked against tabulated enthalpies (of metal halides, carbonyls and RuO₄), all four methods put the way from the gaseous precursor to the film too far uphill, by a mean 1.6 to 1.9 eV a molecule (47% to 57% of the mean size). Their spread doesn't show this error, and how it's shared among the steps is unknown."], "members": [{"member": "Ir(100)", "note": "The reactants are still whole on both sides of this saddle, so it only changes how they're bound. Ir(C2H4)2* is 0.21 eV higher in rev-vdW-DF2 in the lowest pose found with no bond past the usual limit. On PET-MAD the molecule broke as it landed in 34 of 112 tries, so it probably also has a faster way to split than this one.", "rev-vdW-DF2": 0.28, "r²SCAN+rVV10": 0.29, "optB88-vdW": 0.28, "RPBE": 0.21}, {"member": "Ir(111)", "note": "On PET-MAD the molecule broke as it landed in 23 of 112 tries, so it probably also has a faster way to split than this one.", "rev-vdW-DF2": 0.44, "r²SCAN+rVV10": 0.47, "optB88-vdW": 0.46, "RPBE": 0.32}, {"member": "Ir(211)", "note": "On PET-MAD the molecule broke as it landed in 16 of 112 tries, so it probably also has a faster way to split than this one.", "rev-vdW-DF2": 0.04, "r²SCAN+rVV10": 0.17, "optB88-vdW": 0.0, "RPBE": 0.0}], "agreement": {"margin": 0.05, "all methods but RPBE": {"on_each_member's_sign": {"agree": 2, "disagree": 0, "too_close_to_tell": 1}, "on_each_pair's_order": {"agree": 3, "disagree": 0}}, "all methods": {"on_each_member's_sign": {"agree": 2, "disagree": 0, "too_close_to_tell": 1}, "on_each_pair's_order": {"agree": 3, "disagree": 0}}, "r²SCAN+rVV10 against rev-vdW-DF2": {"on_each_member's_sign": {"agree": 2, "disagree": 0, "too_close_to_tell": 1}, "on_each_pair's_order": {"agree": 3, "disagree": 0}, "mean_difference": 0.0567, "mean_absolute_difference_as_percent_of_the_mean_size": 22.4, "mean_absolute_difference_in_changes_between_members_as_percent_of_their_mean_size": 30.0}, "optB88-vdW against rev-vdW-DF2": {"on_each_member's_sign": {"agree": 2, "disagree": 0, "too_close_to_tell": 1}, "on_each_pair's_order": {"agree": 3, "disagree": 0}, "mean_difference": -0.00667, "mean_absolute_difference_as_percent_of_the_mean_size": 7.9, "mean_absolute_difference_in_changes_between_members_as_percent_of_their_mean_size": 15.0}, "RPBE against rev-vdW-DF2": {"on_each_member's_sign": {"agree": 2, "disagree": 0, "too_close_to_tell": 1}, "on_each_pair's_order": {"agree": 3, "disagree": 0}, "mean_difference": -0.0767, "mean_absolute_difference_as_percent_of_the_mean_size": 30.3, "mean_absolute_difference_in_changes_between_members_as_percent_of_their_mean_size": 20.0}}}]}